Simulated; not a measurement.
{"step": "cyclo[CCHCHCHCHCH]* → CHCHCHCHCHC*", "face": "C49-TiSi₂(021)", "about": "Part of a network of reactions for the thermal atomic layer deposition of TiSi2 on itself. The slab was cut from the crystal at rev-vdW-DF2's lattice (a = 3.537, b = 13.585, c = 3.572 Å), and is 8.6 Å thick, with its lowest 56% of atoms held and Si outermost. In rev-vdW-DF2 it had the lowest surface energy, by only 0.1%, of 34 endings of 9 low-index faces that aren't polar, each in its smallest cell, at chemical potentials midway between those of the film's equilibria with its two neighbouring solids. In rev-vdW-DF2's tests of this slab with Cl, CO and an adatom, a finer k-mesh than the energies' moved an energy of adsorption by up to 0.010 eV (0.7%), a wider cell (where the site was the same) by 0.01 eV (0.8%), and more held layers by 0.04 eV (3.3%), where the percentages are of those energies' mean size. By rev-vdW-DF2's static energies this ending would take up more Si even at the film's Si-poor limit, so a lone fragment here binds to a face that would probably be partly covered. The solid TiSi2 of a cycle's reactions is the usual form, against which this one's static energy is -0.015 eV an atom in rev-vdW-DF2. The film is taken to be this form of the crystal, though it may grow in another, or be amorphous.", "method": "Plane-wave PAW DFT in our DFT code. rev-vdW-DF2 made the structures and vibrations, from starts that learned potentials proposed, and r²SCAN+rVV10, optB88-vdW and RPBE are single points on those structures. optB88-vdW is close kin to rev-vdW-DF2, so their agreement shows little, and RPBE has no dispersion, so it binds large fragments too weakly. A star marks what is adsorbed. Each fragment is alone in its cell on a clean face, where a film that grows is crowded and rough. Energies are electronic, with no zero-point energy unless they say so. The slab is Ti30Si60, with its lowest 50 atoms held, in a cell of 1.36 nm² by 25 Å, with a dipole correction. Its k-mesh is 2×2 shifted for structures and 3×3 for energies, which are extrapolated from a Gaussian smearing of 0.2 eV. Each energy had a search for lower electronic states. rev-vdW-DF2's also tested for a magnet, and the other methods have spin only where it found one. Wavenumbers are with the slab held still, so by the reduced mass the stretch of a bond to one of its atoms is too low, by up to about half where that atom is much the lighter. Reactants and products are each at their lowest found, and apart, from runs that aren't among those timed here. Atoms count as bonded within 1.22 times the sum of their covalent radii plus 0.1 Å, and hollows of different stacking aren't told apart.", "search": "The learned potential PET-MAD began 18 scans and 40 guesses with the bonds half made, and refined the lowest, which it also tried at 24 other places. Another learned potential climbed from 32 copies of the lowest tops. DFT tried 1 of the lowest paths, and a lower one may exist. Moves between sites and conformers are taken to be faster than the step. One calculator jumped between all these structures, which is the likely cause of any warning on its trajectory's energy.", "known_errors": ["Against 15 barriers of small molecules on Ru, Rh, Ir and NiAl, derived from measurements (three are those of functionals that match molecular beams, one of them RPBE), the mean absolute error was 0.41 eV (46% of the mean size) in rev-vdW-DF2, 0.50 (55%) in r²SCAN+rVV10, 0.35 (39%) in optB88-vdW and 0.16 (18%) in RPBE. On average rev-vdW-DF2 put the 7 from the gas 0.56 eV (77%) too low, the 5 splittings on the surface 0.29 eV (31%) too low and the 3 recombinations 0.28 eV (22%) too high. In rev-vdW-DF2, 29 differences between them of over 0.2 eV (0.87 on average) were 58% off, and 86% had the right sign. So rev-vdW-DF2 missed our pass mark (0.2 eV and 25%, with differences under 50% off and 85% right in sign). RPBE met it. Trends between faces are barely tested. No measured case had a halogen, a precursor or a large ligand, or was on Mo or a silicide.", "A random 162 steps were searched again on PET-MAD alone, about three times as hard and from another seed. In rev-vdW-DF2 its top was over 0.1 eV lower (about 14% of a typical barrier) in 24, and that much higher in 11. Only 10 of the lower ones were converged saddles that lead to the products, and those were at most 0.5 eV lower.", "As a test of the program alone, VASP made r²SCAN+rVV10 single points on the same structures for 1099 steps of smaller fragments without spin. Its barriers differed from our DFT code's by a mean 0.004 eV (0.6% of their mean size), and by at most 0.03."], "outcome": "The top is a saddle that was converged on DFT's forces, with a negative curvature along its mode. DFT relaxations from its two sides gave the structures before and after it. Those could stop at 0.05 eV/Å, so either may be a shelf and no true minimum.", "top_above_the_reactants_eV": {"rev-vdW-DF2": 1.13, "r²SCAN+rVV10": 1.21, "optB88-vdW": 1.26, "RPBE": 1.67, "range": "0.54 eV, 41% of their mean size (0.13 eV without RPBE)"}, "reaction_energy_eV": {"rev-vdW-DF2": 0.36, "r²SCAN+rVV10": 0.25, "optB88-vdW": 0.48, "RPBE": 0.85, "range": "0.60 eV, 124% of their mean size (0.23 eV without RPBE)", "signs": "agree"}, "rates": {"about": "By transition-state theory, at kT/h over the highest in free energy of the top and the two sides, with no tunnelling, diffusion or count of equivalent paths. Where two fragments meet, a constant is per site, and is to be multiplied by both coverages. The adsorbate's atoms vibrate harmonically on a rigid slab, with imaginary modes and those under 50 cm⁻¹ raised to that, which understates the entropy of what is loosely bound.", "°C": [200, 300, 400], "forward": {"rev-vdW-DF2_zero_point_change_to_the_top_eV": -0.14, "rev-vdW-DF2_prefactor_over_the_top_at_300_°C_per_s": "3.8e+11", "log10_rate_constant_per_s": {"rev-vdW-DF2": [1.0, 2.9, 4.2], "r²SCAN+rVV10": [0.2, 2.2, 3.7], "optB88-vdW": [-0.4, 1.8, 3.3], "RPBE": [-4.7, -1.8, 0.2], "range": [5.7, 4.7, 4.0], "range_without_RPBE": [1.4, 1.1, 0.9]}}, "backward": {"rev-vdW-DF2_zero_point_change_to_the_top_eV": -0.02, "rev-vdW-DF2_prefactor_over_the_top_at_300_°C_per_s": "5.2e+12", "log10_rate_constant_per_s": {"rev-vdW-DF2": [4.7, 6.1, 7.1], "r²SCAN+rVV10": [2.7, 4.5, 5.8], "optB88-vdW": [4.6, 6.1, 7.1], "RPBE": [4.2, 5.7, 6.8], "range": [2.0, 1.6, 1.3], "range_without_RPBE": [2.0, 1.6, 1.3]}}}, "in_rev-vdW-DF2": {"apart": {"cyclo[CCHCHCHCHCH]*": "C to 1 Si", "CHCHCHCHCHC*": "C to 2 Si and 2 Ti; C to 1 Si and 1 Ti (×2)"}, "along_the_path": {"before": {"eV_against_the_top_on_the_structures_mesh": -0.57, "parting_C1–C10_Å": 1.53, "bonded": "C to 1 Si and 2 Ti; C to 1 Ti; C to 1 Si; C to 1 Si and 1 Ti"}, "top": {"eV_against_the_top_on_the_structures_mesh": 0.0, "parting_C1–C10_Å": 2.15, "bonded": "C to 1 Si and 2 Ti; C to 1 Ti; C to 1 Si; C to 1 Si and 1 Ti"}, "after": {"eV_against_the_top_on_the_structures_mesh": -0.16, "parting_C1–C10_Å": 2.72, "bonded": "C to 1 Si and 2 Ti; C to 1 Ti; C to 1 Si; C to 1 Si and 1 Ti"}}, "at_the_top": {"bonds_to_the_slab_Å": {"C1–Si(s)": [1.9], "C1–Ti(s)": [2.22, 2.33], "C2–Ti(s)": [2.35], "C4–Si(s)": [1.98], "C10–Si(s)": [1.92], "C10–Ti(s)": [2.36]}, "own_bonds_Å": {"C1–C2": 1.4, "C2–C4": 1.51, "C4–C6": 1.49, "C6–C8": 1.35, "C8–C10": 1.47}, "bader_charge_e": -2.42, "bader_charges_e": {"C1": -1.06, "C2": -0.15, "C4": -0.52, "C6": -0.03, "C8": -0.02, "C10": -0.81}, "work_function_eV": {"clean": 4.95, "with_it": 4.5}, "d_band_centre_of_the_bonded_atoms_when_clean_eV": 1.01, "largest_move_of_a_slab_atom_Å": 0.27, "wavenumbers_cm-1": "245i 130 162 227 252 308 382 433 456 489 551 593 692 705 790 833 885 913 956 1036 1066 1136 1201 1212 1251 1344 1363 1567 2935 2959 3003 3031 3073", "structure_Å": "C1 0.00 0.00 0.54; C2 -1.18 0.41 1.16; H3 -1.16 1.29 1.82; C4 -2.36 -0.50 1.39; H5 -3.17 0.07 1.88; C6 -1.95 -1.65 2.23; H7 -2.60 -1.95 3.06; C8 -0.75 -2.26 2.08; H9 -0.44 -2.99 2.83; C10 0.19 -2.10 0.96; H11 1.22 -2.33 1.26; Ti(s) 1.15 -1.16 -0.97; Ti(s) -1.28 1.07 -1.09; Si(s) 1.29 1.33 0.12; Si(s) -3.13 -0.99 -0.36; Si(s) -0.46 -3.23 -0.44"}}, "run_times": ["a search for a fragment's poses with the learned potential PET-MAD (101 atoms): 1,535 s on 16 vCPUs (Intel Xeon).", "a search for a step's saddles with the learned potential PET-MAD (101 atoms): 1,216 s on 16 vCPUs (Intel Xeon).", "rev-vdW-DF2 search for a saddle and its ends in our DFT code, with the learned potential PET-MAD choosing the steps (101 atoms): 426 s on 16 vCPUs (AMD EPYC).", "rev-vdW-DF2 relaxation of a slab in our DFT code (90 atoms): 52 s on 16 vCPUs (Intel Xeon).", "rev-vdW-DF2 single point on a slab in our DFT code, with a search for lower electronic states, 3 runs (90 to 101 atoms): 31 to 1,195 s each on 16 vCPUs (AMD EPYC, Intel Xeon).", "r²SCAN+rVV10 single point on a slab in our DFT code, with a search for lower electronic states, 2 runs (90 to 101 atoms): 119 to 440 s each on 16 vCPUs (AMD EPYC, Intel Xeon).", "optB88-vdW single point on a slab in our DFT code, with a search for lower electronic states, 2 runs (90 to 101 atoms): 33 to 38 s each on 16 vCPUs (AMD EPYC).", "RPBE single point on a slab in our DFT code, with a search for lower electronic states, 2 runs (90 to 101 atoms): 41 to 44 s each on 16 vCPUs (AMD EPYC).", "searches for saddles and their ends with a learned potential, and not DFT (101 atoms): 24 s on one shared H100.", "rev-vdW-DF2 force constants of an adsorbate by finite differences in our DFT code, 2 runs (101 atoms): 879 to 1,342 s each on 16 vCPUs (AMD EPYC, Intel Xeon)."]}